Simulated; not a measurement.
{"formula": "Ti2NiB2", "space_group": "Cmmm", "property": "vacancy", "of": {"defect": "B vacancy", "charge": 0}, "method": {"name": "r²SCAN supercell, relaxed in a fixed cell", "program": "dft", "known_error": "In 25 pure metals the vacancy's energy was 0.3 eV from the measured one on average and up to 1.1 eV off; no alloy or metallic compound was checked, and of magnetic compounds only two oxides, whose O vacancies were 0.3 and 0.9 eV too high."}, "caution": "The crystal's structure or ground state is in some doubt; see the notes after the results.", "structure": {"cell": {"a": 2.998, "b": 10.703, "c": 3.261}, "sites": [["Ti", "4i", 0, 0.1368, 0], ["Ni", "2c", 0.5, 0, 0.5], ["B", "4j", 0, 0.2941, 0.5]], "relaxed_in": "r²SCAN", "starting_structure": "a calculated one, made by putting other elements into a structure from the Materials Project or the Crystallography Open Database and relaxing it with the learned potential PET-OMat"}, "values": {"formation_energy_with_its_atom_put_in_its_element_eV": null, "element_as": null, "change_of_net_moment_muB": null}, "ground_state": {"method": "r²SCAN", "program": "dft", "energy_above_hull_meV_per_atom": 24, "magnetic_order": "antiferromagnetic", "kind_of_order_is_decided_in_this_method": false}, "notes_on_the_results": {"notes": ["Its energy isn't settled. It changes the moments of atoms over 5.2 Å away by up to 0.5 μB, so the supercell has left the crystal's magnetic state. In a supercell of 80 atoms that repeats every 9.6 Å, the calculation gave 3.01 eV for the vacancy, against α-rhombohedral B (space group R-3m). The cell's net moment changed by 0.22 μB. A lone vacancy's energy in this crystal may be very different, so nothing here counts as a value. A learned potential (PET-OMat) gave DFT its first guess.", "The remaining notes are on the crystal's structure and ground state.", "The magnetic order is undecided, since the lowest states are too close to rank with confidence. Only some starts reach its moments, and DFT often gives such a metal moments that the real one lacks, so this one's may not be real."]}, "run_times": {"this_property": ["The learned potential PET-OMat, relaxations of a supercell with a vacancy (79 atoms, 1 defect position): 45 s on 16 vCPUs (AMD EPYC).", "r²SCAN relaxation in a fixed cell, 2 runs (24 k-points, spin-polarised, 4 steps): 4.5 min (79 atoms) and 4.7 min (80 atoms) on 16 vCPUs (AMD EPYC).", "r²SCAN single point, 3 runs (spin-polarised): from 78 s (10 atoms, 1,400 k-points) to 13 min (79 atoms, 175 k-points) on 16 vCPUs, summing to 16 min.", "r²SCAN single point (10 atoms, 192 k-points, spin-polarised): 45 s on 4 vCPUs (Intel Xeon).", "Together these used 7.1 vCPU-hours.", "Its runs, timed or not, include those on the perfect crystal, but not any shared ones behind its element's energy."]}}